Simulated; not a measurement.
{"formula": "MnTiO3", "space_group": "R-3", "property": "a calculation that gave no result", "of": "the paramagnet's gap, local moment and mass enhancement, from its frontier d bands alone", "method": {"name": "DMFT on the frontier bands, starting from the crystal as relaxed in r²SCAN+U (U = 1.7 eV on Mn and 1.4 eV on Ti)", "program": "Quantum ESPRESSO 7.5; our DFT code", "settings": {"bands": "r2scan", "kelvin": 600}, "in_general": "Dynamical mean-field theory, by quantum Monte Carlo without magnetic order, on only the r²SCAN d bands at the Fermi level, which must stand apart. U and J come from the constrained RPA, raised by 15% (PBEsol's by 30%) where only some d orbitals count. Only density–density terms are kept. Correlations between atoms, spin–orbit coupling and other bands, which may narrow a gap, are left out. Quantum ESPRESSO gives the bands, our DFT code U and J, w2dynamics the impurity's solution, and TRIQS the lattice sums. Our own scripts choose the bands, run the loop, fit the self-energy, and derive gaps, masses and γ."}, "notes": ["Its times may leave out other runs that it had begun."], "structure": {"cell": {"a": 5.143, "c": 14.29}, "sites": [["Mn", "6c", 0, 0, 0.1408], ["Ti", "6c", 0, 0, 0.3525], ["O", "18f", 0.015, 0.3775, 0.9227]], "relaxed_in": "r²SCAN+U (U = 1.7 eV on Mn and 1.4 eV on Ti)", "starting_structure": "a measured one from the Crystallography Open Database"}, "notes_on_the_results": {"notes": ["In r²SCAN without spin, other bands cross Mn's d bands or pass the Fermi level beside them, so neither some of its d orbitals nor all five can be treated alone."]}, "run_times": {"this_calculation": ["Quantum ESPRESSO, r²SCAN ground state and orbital-projected bands (10 atoms): 4.9 min on 16 vCPUs (AMD EPYC)."]}}